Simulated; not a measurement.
{"formula": "La2WO6", "space_group": "C2/c", "property": "elastic stiffness", "method": {"name": "r²SCAN, from the stresses under strains of about 1% with the atoms relaxed, at 0 K", "program": "dft", "known_error": "In our tests of r²SCAN on semiconductors and insulators without moments, the bulk modulus was typically 6% from the measured one (167 crystals), and the shear modulus 4%, mostly too high (57)."}, "notes": ["The constants are the independent ones, in Voigt's notation, with x along a and y in the plane of a and b.", "The first three moduli are a polycrystal's, as Hill's means of Reuss's and Voigt's bounds, and they give the sound speeds and the Debye temperature. The hydrostatic bulk modulus is a single crystal's, in the limit of zero pressure. The minimum conductivity is Cahill's estimate of what vibrations alone would carry in the same solid fully disordered, at high temperature, and isn't the crystal's.", "An elastically stable crystal can still have unstable vibrations.", "The values leave out spin–orbit coupling.", "The remaining notes are on the crystal's structure and ground state.", "In a wide-gap oxide of Ti, V, Nb, Ta, Mo or W, the gap in r²SCAN is typically 0 to 15% below the measured edge of absorption, by our tests."], "structure": {"cell": {"a": 16.93, "b": 11.622, "c": 5.643, "beta": 107.56}, "sites": [["La", "4e", 0, 0.1116, 0.25], ["La", "4e", 0, 0.6307, 0.25], ["La", "8f", 0.1751, 0.1153, 0.888], ["W", "8f", 0.152, 0.3527, 0.4398], ["O", "8f", 0.0782, 0.2421, 0.5826], ["O", "8f", 0.0817, 0.462, 0.481], ["O", "8f", 0.0931, 0.0134, 0.0773], ["O", "8f", 0.106, 0.2792, 0.143], ["O", "8f", 0.2279, 0.4437, 0.3622], ["O", "8f", 0.2288, 0.2973, 0.7225]], "relaxed_in": "r²SCAN", "starting_structure": "a calculated one from the Materials Project"}, "values": {"bulk_modulus_GPa": 107, "shear_modulus_GPa": 49.3, "young_modulus_GPa": 128, "poisson_ratio": 0.3, "elastically_stable": true, "elastic_constants_GPa": {"C11": 164, "C12": 63.3, "C13": 79.2, "C22": 173, "C23": 75.4, "C33": 200, "C44": 50.2, "C55": 58.3, "C66": 37.6, "C15": 7.4, "C25": 7.1, "C35": 8.9, "C46": 9.0}, "density_g_per_cm3": 7.0, "hydrostatic_bulk_modulus_GPa": 106, "bulk_modulus_bounds_GPa": [106, 108], "shear_modulus_bounds_GPa": [48.1, 50.5], "universal_anisotropy_index": 0.27, "bulk_over_shear_modulus": 2.17, "young_moduli_along_x_y_z_GPa": [124, 136, 148], "linear_compressibilities_along_x_y_z_per_TPa": [3.72, 3.47, 2.28], "longitudinal_sound_speed_km_per_s": 4.97, "transverse_sound_speed_km_per_s": 2.65, "mean_sound_speed_km_per_s": 2.97, "debye_temperature_K": 360, "minimum_lattice_thermal_conductivity_W_per_m_K": 0.95}, "ground_state": {"method": "r²SCAN", "program": "dft", "energy_above_hull_meV_per_atom": 0, "magnetic_order": "none"}, "run_times": {"this_property": ["r²SCAN relaxation in a fixed cell for the elastic constants, 9 runs (36 atoms, 40 k-points): from 14 s (3 steps) to 50 s (6 steps) on 16 vCPUs, summing to 4.4 min."]}}